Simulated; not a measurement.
{"series": "XPS shifts: perfect cells of amorphous In–Ga–Zn oxides with In:Ga = 2:1", "what_changes": "Zn's share of the cations, and the rate of cooling where the members' names differ in it", "about": "These values are gathered from the members' own records, and the series may have further members that aren't given here. A pair of members is compared in the methods that have both. The methods disagree on it if two put it in opposite orders, each by more than any stated margin, and it's otherwise too close to tell if one is within that margin. Signs are counted likewise. A percentage is null where the mean size is within the margin. Agreement between methods doesn't show that they're right.", "quantities": [{"quantity": "the standard deviation over a film of the Ga 2p shift of an atom drawn at random, with the hole, in eV", "methods_and_checks": ["Plane-wave PAW DFT in VASP 6.6.1, with the potentials In_d, Ga_d_GW, Zn, O and H, at 450 eV, in a periodic amorphous cell of about 72 metal atoms, made self-consistent at the one k-point (¼, ¼, ¼). Each run begins with a rough one in PBEsol, which in a charged cell gives a BRMIX warning, as it starts from neutral atoms. Every run is a single point at a structure that r²SCAN relaxed in our DFT code, in a cell that a learned potential had quenched. r²SCAN and LAK are meta-GGAs, and HSE06 is a screened hybrid. A shift is a core electron's binding energy, as XPS sees it, less its element's mean in the perfect cell. An initial-state shift has no hole, and is that of the depth of r²SCAN's 1s level, for the metals too. A shift with the hole comes from the cost in total energy of taking an electron from one atom's O 1s, In 3d, Ga 2p or Zn 2p shell and out of the cell, while the valence electrons relax, without spin, and the atoms and the other core electrons are held. That cost less the 1s level's depth is set against its mean over eight O, or two atoms of that metal, drawn at random from the perfect cell, and the difference is added to the initial-state shift. So a cell's drawn atoms of one element have the same mean shift in every method, and the methods' agreement on the metals is partly by construction. The crystals were relaxed in r²SCAN in VASP, and then run likewise. In, Ga and Zn count as bonded to O within 2.65, 2.35 and 2.5 Å, and to H within 2.45, 2.2 and 2.25, and H to O within 1.3. An initial-state shift can have the wrong sign beside a defect: in our first 450 or so defects, r²SCAN's hole added 0.4 to 1.0 eV at a hydroxyl, and took 0.3 to 1.0 eV from a metal with trapped electrons, 0.2 ± 0.1 from a hydride's metal and 0.1 ± 0.2 from an O beside a vacancy. Beside a charged defect that was alone, with no free carriers, the shifts would be roughly 0.2 eV higher for each positive charge and lower for each negative one, which can be 100% of them, and that isn't added. The few drawn atoms leave the zero of the shifts with a hole unsure by about 0.04 eV, or 8% of a shift of 0.5 eV. In five defects' cells, a cutoff of 600 eV or four k-points moved r²SCAN's shifts by at most 0.01 eV, or 2% of their mean size. Between gases, such shifts were within about 5% of those of PySCF with all electrons, though each metal had only two or three gases. No larger cell was tried, and no second code has repeated a film. Against hydroxyls' measured O 1s shifts in eight crystalline hydroxides and oxyhydroxides, r²SCAN's were 14% (0.16 eV) off on average, mostly too small, which passes our bar of 25%. LAK's and HSE06's were 12% off. In amorphous InGaZnO₄, ZnGa₂O₄ and ZnAl₂O₄, seven separations of O 1s from a metal's line, less the same in that metal's own oxide, were 92% (0.23 eV) off in r²SCAN, which misses that bar, though the sources themselves scatter by 0.1 to 0.3 eV. The shifts of metal–metal bonds in GaSe and InSe had the right sign and were 33% too small, but are too few for a test. No shift at a vacancy or a hydride was checked. The methods share their atoms, so they can agree on a difference that is only the sample's scatter."], "members": [{"member": "In:Ga:Zn = 2:1:0, cooled at 10 K/ps", "note": "Over 16 values, with a standard error of about 0.05.", "r²SCAN": 0.28, "LAK": 0.28, "HSE06": 0.29}, {"member": "In:Ga:Zn = 2:1:1, cooled at 10 K/ps", "note": "Over 16 values, with a standard error of about 0.04.", "r²SCAN": 0.24, "LAK": 0.25, "HSE06": 0.25}, {"member": "In:Ga:Zn = 4:2:3, cooled at 10 K/ps", "note": "Over 12 values, with a standard error of about 0.05.", "r²SCAN": 0.26, "LAK": 0.27, "HSE06": 0.26}, {"member": "In:Ga:Zn = 2:1:2, cooled at 10 K/ps", "note": "Over 14 values, with a standard error of about 0.04.", "r²SCAN": 0.18, "LAK": 0.18, "HSE06": 0.2}, {"member": "In:Ga:Zn = 2:1:3, cooled at 10 K/ps", "note": "Over 14 values, with a standard error of about 0.04.", "r²SCAN": 0.2, "LAK": 0.2, "HSE06": 0.21}], "agreement": {"margin": 0.08, "all methods": {"on_each_member's_sign": {"agree": 5, "disagree": 0}, "on_each_pair's_order": {"agree": 1, "disagree": 0, "too_close_to_tell": 9}}, "LAK against r²SCAN": {"on_each_member's_sign": {"agree": 5, "disagree": 0}, "on_each_pair's_order": {"agree": 1, "disagree": 0, "too_close_to_tell": 9}, "mean_difference": 0.004, "mean_absolute_difference_as_percent_of_the_mean_size": 1.7, "mean_absolute_difference_in_changes_between_members_as_percent_of_their_mean_size": null}, "HSE06 against r²SCAN": {"on_each_member's_sign": {"agree": 5, "disagree": 0}, "on_each_pair's_order": {"agree": 1, "disagree": 0, "too_close_to_tell": 9}, "mean_difference": 0.01, "mean_absolute_difference_as_percent_of_the_mean_size": 4.3, "mean_absolute_difference_in_changes_between_members_as_percent_of_their_mean_size": null}}}, {"quantity": "the standard deviation over a film of the In 3d shift of an atom drawn at random, with the hole, in eV", "methods_and_checks": ["Plane-wave PAW DFT in VASP 6.6.1, with the potentials In_d, Ga_d_GW, Zn, O and H, at 450 eV, in a periodic amorphous cell of about 72 metal atoms, made self-consistent at the one k-point (¼, ¼, ¼). Each run begins with a rough one in PBEsol, which in a charged cell gives a BRMIX warning, as it starts from neutral atoms. Every run is a single point at a structure that r²SCAN relaxed in our DFT code, in a cell that a learned potential had quenched. r²SCAN and LAK are meta-GGAs, and HSE06 is a screened hybrid. A shift is a core electron's binding energy, as XPS sees it, less its element's mean in the perfect cell. An initial-state shift has no hole, and is that of the depth of r²SCAN's 1s level, for the metals too. A shift with the hole comes from the cost in total energy of taking an electron from one atom's O 1s, In 3d, Ga 2p or Zn 2p shell and out of the cell, while the valence electrons relax, without spin, and the atoms and the other core electrons are held. That cost less the 1s level's depth is set against its mean over eight O, or two atoms of that metal, drawn at random from the perfect cell, and the difference is added to the initial-state shift. So a cell's drawn atoms of one element have the same mean shift in every method, and the methods' agreement on the metals is partly by construction. The crystals were relaxed in r²SCAN in VASP, and then run likewise. In, Ga and Zn count as bonded to O within 2.65, 2.35 and 2.5 Å, and to H within 2.45, 2.2 and 2.25, and H to O within 1.3. An initial-state shift can have the wrong sign beside a defect: in our first 450 or so defects, r²SCAN's hole added 0.4 to 1.0 eV at a hydroxyl, and took 0.3 to 1.0 eV from a metal with trapped electrons, 0.2 ± 0.1 from a hydride's metal and 0.1 ± 0.2 from an O beside a vacancy. Beside a charged defect that was alone, with no free carriers, the shifts would be roughly 0.2 eV higher for each positive charge and lower for each negative one, which can be 100% of them, and that isn't added. The few drawn atoms leave the zero of the shifts with a hole unsure by about 0.04 eV, or 8% of a shift of 0.5 eV. In five defects' cells, a cutoff of 600 eV or four k-points moved r²SCAN's shifts by at most 0.01 eV, or 2% of their mean size. Between gases, such shifts were within about 5% of those of PySCF with all electrons, though each metal had only two or three gases. No larger cell was tried, and no second code has repeated a film. Against hydroxyls' measured O 1s shifts in eight crystalline hydroxides and oxyhydroxides, r²SCAN's were 14% (0.16 eV) off on average, mostly too small, which passes our bar of 25%. LAK's and HSE06's were 12% off. In amorphous InGaZnO₄, ZnGa₂O₄ and ZnAl₂O₄, seven separations of O 1s from a metal's line, less the same in that metal's own oxide, were 92% (0.23 eV) off in r²SCAN, which misses that bar, though the sources themselves scatter by 0.1 to 0.3 eV. The shifts of metal–metal bonds in GaSe and InSe had the right sign and were 33% too small, but are too few for a test. No shift at a vacancy or a hydride was checked. The methods share their atoms, so they can agree on a difference that is only the sample's scatter."], "members": [{"member": "In:Ga:Zn = 2:1:0, cooled at 10 K/ps", "note": "Over 16 values, with a standard error of about 0.05.", "r²SCAN": 0.28, "LAK": 0.28, "HSE06": 0.28}, {"member": "In:Ga:Zn = 2:1:1, cooled at 10 K/ps", "note": "Over 16 values, with a standard error of about 0.06.", "r²SCAN": 0.31, "LAK": 0.31, "HSE06": 0.32}, {"member": "In:Ga:Zn = 4:2:3, cooled at 10 K/ps", "note": "Over 12 values, with a standard error of about 0.05.", "r²SCAN": 0.25, "LAK": 0.26, "HSE06": 0.26}, {"member": "In:Ga:Zn = 2:1:2, cooled at 10 K/ps", "note": "Over 14 values, with a standard error of about 0.05.", "r²SCAN": 0.24, "LAK": 0.24, "HSE06": 0.25}, {"member": "In:Ga:Zn = 2:1:3, cooled at 10 K/ps", "note": "Over 14 values, with a standard error of about 0.06.", "r²SCAN": 0.29, "LAK": 0.29, "HSE06": 0.3}], "agreement": {"margin": 0.08, "all methods": {"on_each_member's_sign": {"agree": 5, "disagree": 0}, "on_each_pair's_order": {"agree": 0, "disagree": 0, "too_close_to_tell": 10}}, "LAK against r²SCAN": {"on_each_member's_sign": {"agree": 5, "disagree": 0}, "on_each_pair's_order": {"agree": 0, "disagree": 0, "too_close_to_tell": 10}, "mean_difference": 0.002, "mean_absolute_difference_as_percent_of_the_mean_size": 0.7, "mean_absolute_difference_in_changes_between_members_as_percent_of_their_mean_size": null}, "HSE06 against r²SCAN": {"on_each_member's_sign": {"agree": 5, "disagree": 0}, "on_each_pair's_order": {"agree": 0, "disagree": 0, "too_close_to_tell": 10}, "mean_difference": 0.008, "mean_absolute_difference_as_percent_of_the_mean_size": 2.9, "mean_absolute_difference_in_changes_between_members_as_percent_of_their_mean_size": null}}}, {"quantity": "the standard deviation over a film of the O 1s shift of an atom drawn at random, with the hole, in eV", "methods_and_checks": ["Plane-wave PAW DFT in VASP 6.6.1, with the potentials In_d, Ga_d_GW, Zn, O and H, at 450 eV, in a periodic amorphous cell of about 72 metal atoms, made self-consistent at the one k-point (¼, ¼, ¼). Each run begins with a rough one in PBEsol, which in a charged cell gives a BRMIX warning, as it starts from neutral atoms. Every run is a single point at a structure that r²SCAN relaxed in our DFT code, in a cell that a learned potential had quenched. r²SCAN and LAK are meta-GGAs, and HSE06 is a screened hybrid. A shift is a core electron's binding energy, as XPS sees it, less its element's mean in the perfect cell. An initial-state shift has no hole, and is that of the depth of r²SCAN's 1s level, for the metals too. A shift with the hole comes from the cost in total energy of taking an electron from one atom's O 1s, In 3d, Ga 2p or Zn 2p shell and out of the cell, while the valence electrons relax, without spin, and the atoms and the other core electrons are held. That cost less the 1s level's depth is set against its mean over eight O, or two atoms of that metal, drawn at random from the perfect cell, and the difference is added to the initial-state shift. So a cell's drawn atoms of one element have the same mean shift in every method, and the methods' agreement on the metals is partly by construction. The crystals were relaxed in r²SCAN in VASP, and then run likewise. In, Ga and Zn count as bonded to O within 2.65, 2.35 and 2.5 Å, and to H within 2.45, 2.2 and 2.25, and H to O within 1.3. An initial-state shift can have the wrong sign beside a defect: in our first 450 or so defects, r²SCAN's hole added 0.4 to 1.0 eV at a hydroxyl, and took 0.3 to 1.0 eV from a metal with trapped electrons, 0.2 ± 0.1 from a hydride's metal and 0.1 ± 0.2 from an O beside a vacancy. Beside a charged defect that was alone, with no free carriers, the shifts would be roughly 0.2 eV higher for each positive charge and lower for each negative one, which can be 100% of them, and that isn't added. The few drawn atoms leave the zero of the shifts with a hole unsure by about 0.04 eV, or 8% of a shift of 0.5 eV. In five defects' cells, a cutoff of 600 eV or four k-points moved r²SCAN's shifts by at most 0.01 eV, or 2% of their mean size. Between gases, such shifts were within about 5% of those of PySCF with all electrons, though each metal had only two or three gases. No larger cell was tried, and no second code has repeated a film. Against hydroxyls' measured O 1s shifts in eight crystalline hydroxides and oxyhydroxides, r²SCAN's were 14% (0.16 eV) off on average, mostly too small, which passes our bar of 25%. LAK's and HSE06's were 12% off. In amorphous InGaZnO₄, ZnGa₂O₄ and ZnAl₂O₄, seven separations of O 1s from a metal's line, less the same in that metal's own oxide, were 92% (0.23 eV) off in r²SCAN, which misses that bar, though the sources themselves scatter by 0.1 to 0.3 eV. The shifts of metal–metal bonds in GaSe and InSe had the right sign and were 33% too small, but are too few for a test. No shift at a vacancy or a hydride was checked. The methods share their atoms, so they can agree on a difference that is only the sample's scatter."], "members": [{"member": "In:Ga:Zn = 2:1:0, cooled at 10 K/ps", "note": "Over 64 values, with a standard error of about 0.04.", "r²SCAN": 0.41, "LAK": 0.42, "HSE06": 0.42}, {"member": "In:Ga:Zn = 2:1:1, cooled at 10 K/ps", "note": "Over 64 values, with a standard error of about 0.03.", "r²SCAN": 0.37, "LAK": 0.38, "HSE06": 0.38}, {"member": "In:Ga:Zn = 4:2:3, cooled at 10 K/ps", "note": "Over 48 values, with a standard error of about 0.04.", "r²SCAN": 0.35, "LAK": 0.36, "HSE06": 0.36}, {"member": "In:Ga:Zn = 2:1:2, cooled at 10 K/ps", "note": "Over 56 values, with a standard error of about 0.04.", "r²SCAN": 0.39, "LAK": 0.39, "HSE06": 0.4}, {"member": "In:Ga:Zn = 2:1:3, cooled at 10 K/ps", "note": "Over 56 values, with a standard error of about 0.04.", "r²SCAN": 0.4, "LAK": 0.41, "HSE06": 0.42}], "agreement": {"margin": 0.05, "all methods": {"on_each_member's_sign": {"agree": 5, "disagree": 0}, "on_each_pair's_order": {"agree": 1, "disagree": 0, "too_close_to_tell": 9}}, "LAK against r²SCAN": {"on_each_member's_sign": {"agree": 5, "disagree": 0}, "on_each_pair's_order": {"agree": 1, "disagree": 0, "too_close_to_tell": 9}, "mean_difference": 0.008, "mean_absolute_difference_as_percent_of_the_mean_size": 2.1, "mean_absolute_difference_in_changes_between_members_as_percent_of_their_mean_size": null}, "HSE06 against r²SCAN": {"on_each_member's_sign": {"agree": 5, "disagree": 0}, "on_each_pair's_order": {"agree": 1, "disagree": 0, "too_close_to_tell": 9}, "mean_difference": 0.012, "mean_absolute_difference_as_percent_of_the_mean_size": 3.1, "mean_absolute_difference_in_changes_between_members_as_percent_of_their_mean_size": null}}}, {"quantity": "the mean over a film of the binding energy of O 1s less Ga 2p's, less the same in crystalline β-Ga₂O₃, in eV", "methods_and_checks": ["Plane-wave PAW DFT in VASP 6.6.1, with the potentials In_d, Ga_d_GW, Zn, O and H, at 450 eV, in a periodic amorphous cell of about 72 metal atoms, made self-consistent at the one k-point (¼, ¼, ¼). Each run begins with a rough one in PBEsol, which in a charged cell gives a BRMIX warning, as it starts from neutral atoms. Every run is a single point at a structure that r²SCAN relaxed in our DFT code, in a cell that a learned potential had quenched. r²SCAN and LAK are meta-GGAs, and HSE06 is a screened hybrid. A shift is a core electron's binding energy, as XPS sees it, less its element's mean in the perfect cell. An initial-state shift has no hole, and is that of the depth of r²SCAN's 1s level, for the metals too. A shift with the hole comes from the cost in total energy of taking an electron from one atom's O 1s, In 3d, Ga 2p or Zn 2p shell and out of the cell, while the valence electrons relax, without spin, and the atoms and the other core electrons are held. That cost less the 1s level's depth is set against its mean over eight O, or two atoms of that metal, drawn at random from the perfect cell, and the difference is added to the initial-state shift. So a cell's drawn atoms of one element have the same mean shift in every method, and the methods' agreement on the metals is partly by construction. The crystals were relaxed in r²SCAN in VASP, and then run likewise. In, Ga and Zn count as bonded to O within 2.65, 2.35 and 2.5 Å, and to H within 2.45, 2.2 and 2.25, and H to O within 1.3. An initial-state shift can have the wrong sign beside a defect: in our first 450 or so defects, r²SCAN's hole added 0.4 to 1.0 eV at a hydroxyl, and took 0.3 to 1.0 eV from a metal with trapped electrons, 0.2 ± 0.1 from a hydride's metal and 0.1 ± 0.2 from an O beside a vacancy. Beside a charged defect that was alone, with no free carriers, the shifts would be roughly 0.2 eV higher for each positive charge and lower for each negative one, which can be 100% of them, and that isn't added. The few drawn atoms leave the zero of the shifts with a hole unsure by about 0.04 eV, or 8% of a shift of 0.5 eV. In five defects' cells, a cutoff of 600 eV or four k-points moved r²SCAN's shifts by at most 0.01 eV, or 2% of their mean size. Between gases, such shifts were within about 5% of those of PySCF with all electrons, though each metal had only two or three gases. No larger cell was tried, and no second code has repeated a film. Against hydroxyls' measured O 1s shifts in eight crystalline hydroxides and oxyhydroxides, r²SCAN's were 14% (0.16 eV) off on average, mostly too small, which passes our bar of 25%. LAK's and HSE06's were 12% off. In amorphous InGaZnO₄, ZnGa₂O₄ and ZnAl₂O₄, seven separations of O 1s from a metal's line, less the same in that metal's own oxide, were 92% (0.23 eV) off in r²SCAN, which misses that bar, though the sources themselves scatter by 0.1 to 0.3 eV. The shifts of metal–metal bonds in GaSe and InSe had the right sign and were 33% too small, but are too few for a test. No shift at a vacancy or a hydride was checked. The methods share their atoms, so they can agree on a difference that is only the sample's scatter."], "members": [{"member": "In:Ga:Zn = 2:1:0, cooled at 10 K/ps", "note": "Over 8 values, with a standard error of about 0.02.", "r²SCAN": -0.43, "LAK": -0.42, "HSE06": -0.42}, {"member": "In:Ga:Zn = 2:1:1, cooled at 10 K/ps", "note": "Over 8 values, with a standard error of about 0.03.", "r²SCAN": -0.37, "LAK": -0.36, "HSE06": -0.36}, {"member": "In:Ga:Zn = 4:2:3, cooled at 10 K/ps", "note": "Over 6 values, with a standard error of about 0.03.", "r²SCAN": -0.32, "LAK": -0.29, "HSE06": -0.32}, {"member": "In:Ga:Zn = 2:1:2, cooled at 10 K/ps", "note": "Over 7 values, with a standard error of about 0.02.", "r²SCAN": -0.35, "LAK": -0.34, "HSE06": -0.35}, {"member": "In:Ga:Zn = 2:1:3, cooled at 10 K/ps", "note": "Over 7 values, with a standard error of about 0.05.", "r²SCAN": -0.36, "LAK": -0.36, "HSE06": -0.37}], "agreement": {"margin": 0.07, "all methods": {"on_each_member's_sign": {"agree": 5, "disagree": 0}, "on_each_pair's_order": {"agree": 1, "disagree": 0, "too_close_to_tell": 9}}, "LAK against r²SCAN": {"on_each_member's_sign": {"agree": 5, "disagree": 0}, "on_each_pair's_order": {"agree": 2, "disagree": 0, "too_close_to_tell": 8}, "mean_difference": 0.012, "mean_absolute_difference_as_percent_of_the_mean_size": 3.3, "mean_absolute_difference_in_changes_between_members_as_percent_of_their_mean_size": null}, "HSE06 against r²SCAN": {"on_each_member's_sign": {"agree": 5, "disagree": 0}, "on_each_pair's_order": {"agree": 1, "disagree": 0, "too_close_to_tell": 9}, "mean_difference": 0.002, "mean_absolute_difference_as_percent_of_the_mean_size": 1.6, "mean_absolute_difference_in_changes_between_members_as_percent_of_their_mean_size": null}}}, {"quantity": "the mean over a film of the binding energy of O 1s less In 3d's, less the same in crystalline In₂O₃, in eV", "methods_and_checks": ["Plane-wave PAW DFT in VASP 6.6.1, with the potentials In_d, Ga_d_GW, Zn, O and H, at 450 eV, in a periodic amorphous cell of about 72 metal atoms, made self-consistent at the one k-point (¼, ¼, ¼). Each run begins with a rough one in PBEsol, which in a charged cell gives a BRMIX warning, as it starts from neutral atoms. Every run is a single point at a structure that r²SCAN relaxed in our DFT code, in a cell that a learned potential had quenched. r²SCAN and LAK are meta-GGAs, and HSE06 is a screened hybrid. A shift is a core electron's binding energy, as XPS sees it, less its element's mean in the perfect cell. An initial-state shift has no hole, and is that of the depth of r²SCAN's 1s level, for the metals too. A shift with the hole comes from the cost in total energy of taking an electron from one atom's O 1s, In 3d, Ga 2p or Zn 2p shell and out of the cell, while the valence electrons relax, without spin, and the atoms and the other core electrons are held. That cost less the 1s level's depth is set against its mean over eight O, or two atoms of that metal, drawn at random from the perfect cell, and the difference is added to the initial-state shift. So a cell's drawn atoms of one element have the same mean shift in every method, and the methods' agreement on the metals is partly by construction. The crystals were relaxed in r²SCAN in VASP, and then run likewise. In, Ga and Zn count as bonded to O within 2.65, 2.35 and 2.5 Å, and to H within 2.45, 2.2 and 2.25, and H to O within 1.3. An initial-state shift can have the wrong sign beside a defect: in our first 450 or so defects, r²SCAN's hole added 0.4 to 1.0 eV at a hydroxyl, and took 0.3 to 1.0 eV from a metal with trapped electrons, 0.2 ± 0.1 from a hydride's metal and 0.1 ± 0.2 from an O beside a vacancy. Beside a charged defect that was alone, with no free carriers, the shifts would be roughly 0.2 eV higher for each positive charge and lower for each negative one, which can be 100% of them, and that isn't added. The few drawn atoms leave the zero of the shifts with a hole unsure by about 0.04 eV, or 8% of a shift of 0.5 eV. In five defects' cells, a cutoff of 600 eV or four k-points moved r²SCAN's shifts by at most 0.01 eV, or 2% of their mean size. Between gases, such shifts were within about 5% of those of PySCF with all electrons, though each metal had only two or three gases. No larger cell was tried, and no second code has repeated a film. Against hydroxyls' measured O 1s shifts in eight crystalline hydroxides and oxyhydroxides, r²SCAN's were 14% (0.16 eV) off on average, mostly too small, which passes our bar of 25%. LAK's and HSE06's were 12% off. In amorphous InGaZnO₄, ZnGa₂O₄ and ZnAl₂O₄, seven separations of O 1s from a metal's line, less the same in that metal's own oxide, were 92% (0.23 eV) off in r²SCAN, which misses that bar, though the sources themselves scatter by 0.1 to 0.3 eV. The shifts of metal–metal bonds in GaSe and InSe had the right sign and were 33% too small, but are too few for a test. No shift at a vacancy or a hydride was checked. The methods share their atoms, so they can agree on a difference that is only the sample's scatter."], "members": [{"member": "In:Ga:Zn = 2:1:0, cooled at 10 K/ps", "note": "Over 8 values, with a standard error of about 0.02.", "r²SCAN": -0.02, "LAK": -0.01, "HSE06": -0.03}, {"member": "In:Ga:Zn = 2:1:1, cooled at 10 K/ps", "note": "Over 8 values, with a standard error of about 0.02.", "r²SCAN": 0.03, "LAK": 0.03, "HSE06": 0.01}, {"member": "In:Ga:Zn = 4:2:3, cooled at 10 K/ps", "note": "Over 6 values, with a standard error of about 0.03.", "r²SCAN": 0.09, "LAK": 0.08, "HSE06": 0.07}, {"member": "In:Ga:Zn = 2:1:2, cooled at 10 K/ps", "note": "Over 7 values, with a standard error of about 0.02.", "r²SCAN": 0.08, "LAK": 0.07, "HSE06": 0.03}, {"member": "In:Ga:Zn = 2:1:3, cooled at 10 K/ps", "note": "Over 7 values, with a standard error of about 0.03.", "r²SCAN": 0.05, "LAK": 0.04, "HSE06": 0.02}], "agreement": {"margin": 0.04, "all methods": {"on_each_member's_sign": {"agree": 1, "disagree": 0, "too_close_to_tell": 4}, "on_each_pair's_order": {"agree": 4, "disagree": 0, "too_close_to_tell": 6}}, "LAK against r²SCAN": {"on_each_member's_sign": {"agree": 2, "disagree": 0, "too_close_to_tell": 3}, "on_each_pair's_order": {"agree": 4, "disagree": 0, "too_close_to_tell": 6}, "mean_difference": -0.004, "mean_absolute_difference_as_percent_of_the_mean_size": 14.8, "mean_absolute_difference_in_changes_between_members_as_percent_of_their_mean_size": 18.5}, "HSE06 against r²SCAN": {"on_each_member's_sign": {"agree": 1, "disagree": 0, "too_close_to_tell": 4}, "on_each_pair's_order": {"agree": 4, "disagree": 0, "too_close_to_tell": 6}, "mean_difference": -0.026, "mean_absolute_difference_as_percent_of_the_mean_size": 48.1, "mean_absolute_difference_in_changes_between_members_as_percent_of_their_mean_size": 33.3}}}, {"quantity": "the standard deviation over a film of the Zn 2p shift of an atom drawn at random, with the hole, in eV", "methods_and_checks": ["Plane-wave PAW DFT in VASP 6.6.1, with the potentials In_d, Ga_d_GW, Zn, O and H, at 450 eV, in a periodic amorphous cell of about 72 metal atoms, made self-consistent at the one k-point (¼, ¼, ¼). Each run begins with a rough one in PBEsol, which in a charged cell gives a BRMIX warning, as it starts from neutral atoms. Every run is a single point at a structure that r²SCAN relaxed in our DFT code, in a cell that a learned potential had quenched. r²SCAN and LAK are meta-GGAs, and HSE06 is a screened hybrid. A shift is a core electron's binding energy, as XPS sees it, less its element's mean in the perfect cell. An initial-state shift has no hole, and is that of the depth of r²SCAN's 1s level, for the metals too. A shift with the hole comes from the cost in total energy of taking an electron from one atom's O 1s, In 3d, Ga 2p or Zn 2p shell and out of the cell, while the valence electrons relax, without spin, and the atoms and the other core electrons are held. That cost less the 1s level's depth is set against its mean over eight O, or two atoms of that metal, drawn at random from the perfect cell, and the difference is added to the initial-state shift. So a cell's drawn atoms of one element have the same mean shift in every method, and the methods' agreement on the metals is partly by construction. The crystals were relaxed in r²SCAN in VASP, and then run likewise. In, Ga and Zn count as bonded to O within 2.65, 2.35 and 2.5 Å, and to H within 2.45, 2.2 and 2.25, and H to O within 1.3. An initial-state shift can have the wrong sign beside a defect: in our first 450 or so defects, r²SCAN's hole added 0.4 to 1.0 eV at a hydroxyl, and took 0.3 to 1.0 eV from a metal with trapped electrons, 0.2 ± 0.1 from a hydride's metal and 0.1 ± 0.2 from an O beside a vacancy. Beside a charged defect that was alone, with no free carriers, the shifts would be roughly 0.2 eV higher for each positive charge and lower for each negative one, which can be 100% of them, and that isn't added. The few drawn atoms leave the zero of the shifts with a hole unsure by about 0.04 eV, or 8% of a shift of 0.5 eV. In five defects' cells, a cutoff of 600 eV or four k-points moved r²SCAN's shifts by at most 0.01 eV, or 2% of their mean size. Between gases, such shifts were within about 5% of those of PySCF with all electrons, though each metal had only two or three gases. No larger cell was tried, and no second code has repeated a film. Against hydroxyls' measured O 1s shifts in eight crystalline hydroxides and oxyhydroxides, r²SCAN's were 14% (0.16 eV) off on average, mostly too small, which passes our bar of 25%. LAK's and HSE06's were 12% off. In amorphous InGaZnO₄, ZnGa₂O₄ and ZnAl₂O₄, seven separations of O 1s from a metal's line, less the same in that metal's own oxide, were 92% (0.23 eV) off in r²SCAN, which misses that bar, though the sources themselves scatter by 0.1 to 0.3 eV. The shifts of metal–metal bonds in GaSe and InSe had the right sign and were 33% too small, but are too few for a test. No shift at a vacancy or a hydride was checked. The methods share their atoms, so they can agree on a difference that is only the sample's scatter."], "members": [{"member": "In:Ga:Zn = 2:1:1, cooled at 10 K/ps", "note": "Over 16 values, with a standard error of about 0.05.", "r²SCAN": 0.29, "LAK": 0.29, "HSE06": 0.29}, {"member": "In:Ga:Zn = 4:2:3, cooled at 10 K/ps", "note": "Over 12 values, with a standard error of about 0.08.", "r²SCAN": 0.37, "LAK": 0.37, "HSE06": 0.38}, {"member": "In:Ga:Zn = 2:1:2, cooled at 10 K/ps", "note": "Over 14 values, with a standard error of about 0.04.", "r²SCAN": 0.21, "LAK": 0.22, "HSE06": 0.21}, {"member": "In:Ga:Zn = 2:1:3, cooled at 10 K/ps", "note": "Over 14 values, with a standard error of about 0.06.", "r²SCAN": 0.29, "LAK": 0.3, "HSE06": 0.3}], "agreement": {"margin": 0.11, "all methods": {"on_each_member's_sign": {"agree": 4, "disagree": 0}, "on_each_pair's_order": {"agree": 1, "disagree": 0, "too_close_to_tell": 5}}, "LAK against r²SCAN": {"on_each_member's_sign": {"agree": 4, "disagree": 0}, "on_each_pair's_order": {"agree": 1, "disagree": 0, "too_close_to_tell": 5}, "mean_difference": 0.005, "mean_absolute_difference_as_percent_of_the_mean_size": 1.7, "mean_absolute_difference_in_changes_between_members_as_percent_of_their_mean_size": null}, "HSE06 against r²SCAN": {"on_each_member's_sign": {"agree": 4, "disagree": 0}, "on_each_pair's_order": {"agree": 1, "disagree": 0, "too_close_to_tell": 5}, "mean_difference": 0.005, "mean_absolute_difference_as_percent_of_the_mean_size": 1.7, "mean_absolute_difference_in_changes_between_members_as_percent_of_their_mean_size": null}}}, {"quantity": "the mean over a film of the binding energy of O 1s less Zn 2p's, less the same in crystalline ZnO, in eV", "methods_and_checks": ["Plane-wave PAW DFT in VASP 6.6.1, with the potentials In_d, Ga_d_GW, Zn, O and H, at 450 eV, in a periodic amorphous cell of about 72 metal atoms, made self-consistent at the one k-point (¼, ¼, ¼). Each run begins with a rough one in PBEsol, which in a charged cell gives a BRMIX warning, as it starts from neutral atoms. Every run is a single point at a structure that r²SCAN relaxed in our DFT code, in a cell that a learned potential had quenched. r²SCAN and LAK are meta-GGAs, and HSE06 is a screened hybrid. A shift is a core electron's binding energy, as XPS sees it, less its element's mean in the perfect cell. An initial-state shift has no hole, and is that of the depth of r²SCAN's 1s level, for the metals too. A shift with the hole comes from the cost in total energy of taking an electron from one atom's O 1s, In 3d, Ga 2p or Zn 2p shell and out of the cell, while the valence electrons relax, without spin, and the atoms and the other core electrons are held. That cost less the 1s level's depth is set against its mean over eight O, or two atoms of that metal, drawn at random from the perfect cell, and the difference is added to the initial-state shift. So a cell's drawn atoms of one element have the same mean shift in every method, and the methods' agreement on the metals is partly by construction. The crystals were relaxed in r²SCAN in VASP, and then run likewise. In, Ga and Zn count as bonded to O within 2.65, 2.35 and 2.5 Å, and to H within 2.45, 2.2 and 2.25, and H to O within 1.3. An initial-state shift can have the wrong sign beside a defect: in our first 450 or so defects, r²SCAN's hole added 0.4 to 1.0 eV at a hydroxyl, and took 0.3 to 1.0 eV from a metal with trapped electrons, 0.2 ± 0.1 from a hydride's metal and 0.1 ± 0.2 from an O beside a vacancy. Beside a charged defect that was alone, with no free carriers, the shifts would be roughly 0.2 eV higher for each positive charge and lower for each negative one, which can be 100% of them, and that isn't added. The few drawn atoms leave the zero of the shifts with a hole unsure by about 0.04 eV, or 8% of a shift of 0.5 eV. In five defects' cells, a cutoff of 600 eV or four k-points moved r²SCAN's shifts by at most 0.01 eV, or 2% of their mean size. Between gases, such shifts were within about 5% of those of PySCF with all electrons, though each metal had only two or three gases. No larger cell was tried, and no second code has repeated a film. Against hydroxyls' measured O 1s shifts in eight crystalline hydroxides and oxyhydroxides, r²SCAN's were 14% (0.16 eV) off on average, mostly too small, which passes our bar of 25%. LAK's and HSE06's were 12% off. In amorphous InGaZnO₄, ZnGa₂O₄ and ZnAl₂O₄, seven separations of O 1s from a metal's line, less the same in that metal's own oxide, were 92% (0.23 eV) off in r²SCAN, which misses that bar, though the sources themselves scatter by 0.1 to 0.3 eV. The shifts of metal–metal bonds in GaSe and InSe had the right sign and were 33% too small, but are too few for a test. No shift at a vacancy or a hydride was checked. The methods share their atoms, so they can agree on a difference that is only the sample's scatter."], "members": [{"member": "In:Ga:Zn = 2:1:1, cooled at 10 K/ps", "note": "Over 8 values, with a standard error of about 0.03.", "r²SCAN": -0.46, "LAK": -0.42, "HSE06": -0.41}, {"member": "In:Ga:Zn = 4:2:3, cooled at 10 K/ps", "note": "Over 6 values, with a standard error of about 0.03.", "r²SCAN": -0.31, "LAK": -0.29, "HSE06": -0.28}, {"member": "In:Ga:Zn = 2:1:2, cooled at 10 K/ps", "note": "Over 7 values, with a standard error of about 0.02.", "r²SCAN": -0.4, "LAK": -0.4, "HSE06": -0.36}, {"member": "In:Ga:Zn = 2:1:3, cooled at 10 K/ps", "note": "Over 7 values, with a standard error of about 0.03.", "r²SCAN": -0.39, "LAK": -0.39, "HSE06": -0.35}], "agreement": {"margin": 0.05, "all methods": {"on_each_member's_sign": {"agree": 4, "disagree": 0}, "on_each_pair's_order": {"agree": 3, "disagree": 0, "too_close_to_tell": 3}}, "LAK against r²SCAN": {"on_each_member's_sign": {"agree": 4, "disagree": 0}, "on_each_pair's_order": {"agree": 3, "disagree": 0, "too_close_to_tell": 3}, "mean_difference": 0.015, "mean_absolute_difference_as_percent_of_the_mean_size": 3.8, "mean_absolute_difference_in_changes_between_members_as_percent_of_their_mean_size": 30.4}, "HSE06 against r²SCAN": {"on_each_member's_sign": {"agree": 4, "disagree": 0}, "on_each_pair's_order": {"agree": 4, "disagree": 0, "too_close_to_tell": 2}, "mean_difference": 0.04, "mean_absolute_difference_as_percent_of_the_mean_size": 10.3, "mean_absolute_difference_in_changes_between_members_as_percent_of_their_mean_size": 13.0}}}]}